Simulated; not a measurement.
{"step": "ZrBr* + H* → Zr* + HBr*", "face": "ZrSi₂(021)", "about": "Part of a network of reactions for the thermal atomic layer deposition of ZrSi2 on itself. The slab was cut from the crystal at rev-vdW-DF2's lattice (a = 3.698, b = 14.789, c = 3.674 Å), and is 8.9 Å thick, with its lowest 56% of atoms held and Si outermost. In rev-vdW-DF2 it had the lowest surface energy, by only 2.8%, of 36 endings of 9 low-index faces that aren't polar, each in its smallest cell, at chemical potentials midway between those of the film's equilibria with its two neighbouring solids. In rev-vdW-DF2's tests of this slab with Cl, CO and an adatom, a finer k-mesh than the energies' moved an energy of adsorption by up to 0.02 eV (1.3%), a wider cell (where the site was the same) by 0.03 eV (2.3%), and more held layers by 0.10 eV (7.1%), where the percentages are of those energies' mean size. By rev-vdW-DF2's static energies this ending would take up more Si even at the film's Si-poor limit, so a lone fragment here binds to a face that would probably be partly covered.", "method": "Plane-wave PAW DFT in our DFT code. rev-vdW-DF2 made the structures and vibrations, from starts that learned potentials proposed, and r²SCAN+rVV10, optB88-vdW and RPBE are single points on those structures. optB88-vdW is close kin to rev-vdW-DF2, so their agreement shows little, and RPBE has no dispersion, so it binds large fragments too weakly. A star marks what is adsorbed. Each fragment is alone in its cell on a clean face, where a film that grows is crowded and rough. Energies are electronic, with no zero-point energy unless they say so. The slab is Zr18Si36, with its lowest 30 atoms held, in a cell of 0.92 nm² by 25 Å, with a dipole correction. Its k-mesh is 2×2 shifted for structures and 3×3 for energies, which are extrapolated from a Gaussian smearing of 0.2 eV. Each energy had a search for lower electronic states. rev-vdW-DF2's also tested for a magnet, and the other methods have spin only where it found one. Wavenumbers are with the slab held still, so by the reduced mass the stretch of a bond to one of its atoms is too low, by up to about half where that atom is much the lighter. Reactants and products are each at their lowest found, and apart, from runs that aren't among those timed here. Atoms count as bonded within 1.22 times the sum of their covalent radii plus 0.1 Å, and hollows of different stacking aren't told apart.", "search": "The learned potential PET-MAD began 36 scans and 80 guesses with the bonds half made, and refined the lowest. DFT tried 1 of the lowest paths, and a lower one may exist. Moves between sites and conformers are taken to be faster than the step. One calculator jumped between all these structures, which is the likely cause of any warning on its trajectory's energy.", "known_errors": ["Against 15 barriers of small molecules on Ru, Rh, Ir and NiAl, derived from measurements (three are those of functionals that match molecular beams, one of them RPBE), the mean absolute error was 0.41 eV (46% of the mean size) in rev-vdW-DF2, 0.50 (55%) in r²SCAN+rVV10, 0.35 (39%) in optB88-vdW and 0.16 (18%) in RPBE. On average rev-vdW-DF2 put the 7 from the gas 0.56 eV (77%) too low, the 5 splittings on the surface 0.29 eV (31%) too low and the 3 recombinations 0.28 eV (22%) too high. In rev-vdW-DF2, 29 differences between them of over 0.2 eV (0.87 on average) were 58% off, and 86% had the right sign. So rev-vdW-DF2 missed our pass mark (0.2 eV and 25%, with differences under 50% off and 85% right in sign). RPBE met it. Trends between faces are barely tested. No measured case had a halogen, a precursor or a large ligand, or was on Mo or a silicide.", "In all 26 whole reactions that were checked against tabulated enthalpies (of metal halides, carbonyls and RuO₄), all four methods put the way from the gaseous precursor to the film too far uphill, by a mean 1.6 to 1.9 eV a molecule (47% to 57% of the mean size). Their spread doesn't show this error, and how it's shared among the steps is unknown.", "A random 162 steps were searched again on PET-MAD alone, about three times as hard and from another seed. In rev-vdW-DF2 its top was over 0.1 eV lower (about 14% of a typical barrier) in 24, and that much higher in 11. Only 10 of the lower ones were converged saddles that lead to the products, and those were at most 0.5 eV lower.", "As a test of the program alone, VASP made r²SCAN+rVV10 single points on the same structures for 1099 steps of smaller fragments without spin. Its barriers differed from our DFT code's by a mean 0.004 eV (0.6% of their mean size), and by at most 0.03."], "outcome": "On the lowest proposed path DFT couldn't converge this step's saddle, so the barrier is only an estimate, which may be too high or too low. The top is no stationary point: DFT relaxed it with its reacting coordinates held where PET-MAD's path was highest, and with springs on any other bond within the adsorbate that was about to part. ", "reaction_energy_eV": {"rev-vdW-DF2": 2.61, "r²SCAN+rVV10": 2.84, "optB88-vdW": 2.66, "RPBE": 2.71, "range": "0.23 eV, 9% of their mean size (0.23 eV without RPBE)", "signs": "agree"}, "in_rev-vdW-DF2": {"apart": {"ZrBr*": "Zr to 4 Si and 2 Zr", "H*": "H to 1 Si and 1 Zr", "Zr*": "Zr to 4 Si and 3 Zr", "HBr*": "Br to 1 Zr"}, "at_the_top": {"bonds_to_the_slab_Å": {"Zr1–Si(s)": [2.59, 2.6, 2.7, 3.04], "Zr1–Zr(s)": [3.0, 3.01, 3.79], "Br2–Zr(s)": [3.35]}, "own_bonds_Å": {"Br2–H3": 1.48}, "bader_charge_e": 0.8, "bader_charges_e": {"Zr1": 1.02, "Br2": -0.31, "H3": 0.09}, "work_function_eV": {"clean": 4.95, "with_it": 4.4}, "d_band_centre_of_the_bonded_atoms_when_clean_eV": 1.3, "largest_move_of_a_slab_atom_Å": 0.21, "wavenumbers_cm-1": "190i 152i 53 93 103 126 168 176 1762", "structure_Å": "Zr1 0.00 0.00 0.63; Br2 -3.69 -3.94 2.29; H3 -2.92 -4.60 1.22; Si(s) 0.45 -0.29 -2.02; Zr(s) 2.74 -1.83 -1.24; Zr(s) -0.07 2.41 -1.17; Zr(s) -2.24 -0.83 -1.18; Si(s) 0.05 -2.41 -0.33; Si(s) 2.25 0.88 -0.33; Si(s) -2.48 1.68 0.07; Zr(s) -4.23 -3.82 -1.01"}}, "notes": ["In rev-vdW-DF2, r²SCAN+rVV10, optB88-vdW, RPBE the top lies below the reactants or the products, so the barrier is only the rise to the higher of those."], "run_times": ["a search for a fragment's poses with the learned potential PET-MAD (56 atoms): 67 s on 16 vCPUs (AMD EPYC).", "a search for a step's saddles with the learned potential PET-MAD (57 atoms): 1,698 s on 16 vCPUs (AMD EPYC).", "rev-vdW-DF2 search for a saddle and its ends in our DFT code, with the learned potential PET-MAD choosing the steps (57 atoms): 207 s on 16 vCPUs (AMD EPYC).", "rev-vdW-DF2 relaxation of a slab in our DFT code (54 atoms): 18 s on 16 vCPUs (AMD EPYC).", "rev-vdW-DF2 single point on a slab in our DFT code, with a search for lower electronic states, 3 runs (54 to 57 atoms): 11 to 148 s each on 16 vCPUs (AMD EPYC, Intel Xeon).", "r²SCAN+rVV10 single point on a slab in our DFT code, with a search for lower electronic states, 2 runs (54 to 57 atoms): 59 to 105 s each on 16 vCPUs (AMD EPYC, Intel Xeon).", "optB88-vdW single point on a slab in our DFT code, with a search for lower electronic states, 2 runs (54 to 57 atoms): 24 to 50 s each on 16 vCPUs (AMD EPYC, Intel Xeon).", "RPBE single point on a slab in our DFT code, with a search for lower electronic states, 2 runs (54 to 57 atoms): 16 to 18 s each on 16 vCPUs (AMD EPYC).", "rev-vdW-DF2 force constants of an adsorbate by finite differences in our DFT code (57 atoms): 209 s on 16 vCPUs (Intel Xeon)."]}